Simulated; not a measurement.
{"formula": "Mg4RuIrGe2", "space_group": "P-6m2", "property": "optical response and colour of a metal", "method": {"name": "r²SCAN", "program": "dft", "known_error": "In our tests on 21 metals, its reflectance near 633 nm missed the measured one by 4 percentage points in the median, but by 19 to 28 in copper, TiN and AuAl₂, and in an earlier test by 38 in VN."}, "notes": ["The spectrum is that of independent particles, without local fields or spin–orbit coupling. The free electrons' damping isn't calculated, but taken as 0.1 eV. The transitions between bands are smeared by 0.1 eV, and their lifetimes, which would smooth peaks and dips, are left out.", "The lowest plasmon is taken as the first energy at which ε₁ rises through zero with an ε₂ under 2, or under 5 if that zero is sharp. The strongest peak of energy loss can lie far higher. Over 8 eV ε₁ often grazes zero, so the plasmon can be many eV wide, and another zero could have counted. Its energy hasn't been tested against measurement."], "values": {"unscreened_plasma_energy_of_free_electrons_eV": 5.08, "least_unscreened_plasma_energy_over_polarisations_eV": 2.36, "polarisation_of_plasmon_and_onset": "across c", "lowest_plasmon_eV": 17.17, "interband_onset_eV": null, "reflectance_percent": {"450 nm": 48, "550 nm": 51, "633 nm": 49, "650 nm": 48}, "permittivity_at_633_nm": {"ε1": 0.7, "ε2": 14}, "dip_in_reflectance": {"wavelength_nm": 690, "reflectance_percent": 47}, "interband_ε2": {"0.5 eV": 14, "0.75 eV": 13, "1 eV": 11, "1.25 eV": 21, "1.5 eV": 15, "2 eV": 13, "3 eV": 8.3, "5 eV": 9.3}, "colour_CIELAB": {"L*": 76, "a*": -2, "b*": 4, "C*": 4}, "sunlight_absorbed_by_an_opaque_piece_percent": 47, "daylight_through_a_10_nm_film_percent": 32, "width_of_hyperbolic_range_eV": 0.0, "absorption_of_a_small_sphere_in_water_um2_per_um3": {"400 to 700 nm": 20, "700 to 1350 nm": 5.3}, "mean_interband_ε2_from_800_to_2500_nm": 15}, "structure": {"cell": {"a": 4.255, "c": 8.87}, "sites": [["Mg", "2g", 0, 0, 0.3325], ["Mg", "2h", "1/3", "2/3", 0.1685], ["Ru", "1a", 0, 0, 0], ["Ir", "1d", "1/3", "2/3", 0.5], ["Ge", "1e", "2/3", "1/3", 0], ["Ge", "1f", "2/3", "1/3", 0.5]], "relaxed_in": "r²SCAN", "starting_structure": "a calculated one from the Open Quantum Materials Database"}, "ground_state": {"method": "r²SCAN", "program": "dft", "energy_above_hull_meV_per_atom": 27, "magnetic_order": "none"}, "notes_on_the_results": {"notes": ["A reflectance is a flat surface's at normal incidence, and the colour is that of its mirror reflection in daylight. They and ε are means over polarisations. The film is free-standing, and the sunlight is AM1.5G. The sphere is far smaller than the wavelength, and a value for a range is a mean over photon energy. The dip is the lowest clear local minimum from 390 to 750 nm, and its place is only rough.", "The crystal is so anisotropic that the film is calculated from the whole tensor of ε, and not from its mean. The film's value is the daylight that passes through flat grains which are much wider than the wavelength, averaged over all their orientations, for unpolarised light that falls face on. A single crystal 10 nm thick would pass 26 to 38%, depending on its orientation. A film whose grains are far smaller than its thickness would pass 33%, by Bruggeman's effective medium. We haven't tested either model of the grains against a measured film, and grains of a size between them can give a value outside both.", "The free electrons' plasma energy is 5.08 eV (6.0 across c and 2.4 along c). The plasmon is given for light polarised across c, where the crystal conducts best. That polarisation's ε₁ first rises through zero at 3.16 eV, but with an ε₂ of 6.1 that is too damped to count as a plasmon. The lowest zero that is sharp, or has little loss, is the plasmon at 17.17 eV.", "Up to 8 eV, the mean ε₂ of the transitions between bands has local peaks of 23 at 1.3 eV, 13 at 2.0 eV and 11 at 4.2 eV. For light polarised across c, the ε₂ of the transitions between bands is already over 1 at 0.3 eV, the lowest energy that is looked at, so no onset is given. A clear window, in which it stays under 1 just above the plasmon, is looked for only where the plasmon lies under 5 eV.", "At 633 nm, by axis, ε is −4.8 + 18i across c and 12 + 5.9i along c. Depending on the polarisation, it reflects 57% across c and 33% along c, a contrast of 24 points.", "Between 0.5 and 5 eV, a small sphere of it in water absorbs with its most prominent peak at 3.00 eV, where its cross-section for each volume is 38 μm² per μm³ and ε is −1.9 + 6.0i for the polarisation that absorbs most. The sphere's plasmon needs ε₁ near −3.5 and a small ε₂.", "From 0.84 eV to 3.16 eV, ε₁ is negative for one polarisation and positive for another, and that is the widest of several such stretches. But to count as hyperbolic it has to be larger in size than ε₂ in both, and no such range is 0.05 eV wide. Within that stretch it comes nearest at 1.60 eV, where ε is −13 + 16i across c and 11 + 4.2i along c."]}, "run_times": {"this_property": ["r²SCAN single point with independent-particle optics (8 atoms, 500 k-points, 104 bands, k·p interpolation between the k-points): 62 s on 4 vCPUs (AMD EPYC)."]}}